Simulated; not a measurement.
{"material": "amorphous Ta₂O₅", "defect": "Pt in place of Ta", "method": "These results are calculated by density functional theory, in the hybrid HSE06 unless a key names another functional. The film is modelled by 6 periodic cells, with no surface, which were chosen from 8 for a low energy and a wide gap. First the learned potential PET-MAD-S 1.6 quenched them from the melt at about 70 K/ps, with springs to keep hot anions from pairing. r²SCAN then aged each by keeping whichever of over 100 local disturbances lowered it, and r²SCAN+rVV10 relaxed it to zero stress. Plain r²SCAN then relaxed its atoms once more. Each site is a random Ta atom of a cell. The film only relaxes about the defect, and isn't melted or annealed with it, so an impurity that was there during growth may be bonded otherwise. Our plane-wave PAW DFT code relaxed each charge at fixed volume and spin, first in r²SCAN (500 eV) from distorted starts and from the neighbouring charges' structures, and then in HSE06 (450 eV) from the best of those, at Γ. Spin–orbit coupling and zero-point motion are left out. Charged cells have Kumagai and Oba's correction, and vertical levels that of Gake et al., both in our own code, with the film's dielectric constants from perturbation theory in r²SCAN, at Γ in one to three of its cells.", "known_error": "In our tests, mostly on vacancies, H and main-group guests in oxides and nitrides, a site's thermodynamic level in HSE06 moved by 0.05 eV in VASP at the same structures (root mean square), by 0.2 in a cell four times as large, and by 0.2 with 60% more starts, which moved a mean of six sites by 0.1. Most hardly moved, and a few by 1 eV or more. Those starts moved HSE06's vertical levels by 0.4 eV, and formation energies in both HSE06 and r²SCAN by 0.2, apart from two sites in Si₃N₄. Where we compared them, HSE06's gaps of such cells lay from about 1.5 eV under measured ones (SiO₂ and AlN) to about 1 over (Nb₂O₅), so whether a level near an edge is in a real film's gap isn't settled.", "check_against_measurements": "In HSE06, eleven vertical levels in amorphous oxides were 0.9 eV from measured absorption, photoemission and detrapping energies (root mean square), which misses our bar of 0.6, though an absorption also has the attraction that these leave out. The error in a change was 1.2 eV, against 2.1 for predicting none. HSE06's thermodynamic levels in two silicate glasses failed against redox potentials in melts: under 80% of pairs were in order, and changes were worse than predicting none. A melt compensates each charge and these cells don't, and the errors follow the defect's charge, by about 1 eV for each unit.", "definitions": "A level is the Fermi level at which two relaxed charges are equal in energy, whatever barrier lies between them. A vertical level keeps the atoms of its first charge, and has no attraction between electron and hole. Each method's edges are its own highest filled and lowest empty levels of the same cell with nothing added. They can be tail states, and they and the film's own traps can lie on the miscoordinated atoms that a fast quench leaves. U is the level at which a charge gains an electron less that at which it loses one. It is given only at sites where every carrier is on or beside the defect, and the spin on the Pt changes in both steps with no bond between anions made or broken, so its mean needn't be the difference of the mean levels. A carrier counts as spread if under about half of it lies in a sphere of 15 atoms' volume. So small a cell can't hold a shallow, hydrogen-like state. A state with no unpaired electron is spin-restricted. Each method has its own state of each charge, which is the lowest that it found, except that one with a spread carrier has to be 0.7 eV lower to count, and one with a carrier trapped elsewhere 0.5 eV. Charges that weren't tried can be lower, as the film itself can trap further carriers. A bond is any contact within 0.45 Å of the covalent radii's sum that no third atom bridges at over 80°. Formation energies have the Fermi level at the method's own valence edge, and exchange atoms with fcc Pt and bcc Ta. They leave out what the glass itself gained, where undoing the defect shows a gain. If the Pt held all the change, its formal valence would be the charge plus 5.", "charges_tried": ["0", "−1", "−2", "−3", "−4"], "charges_left_out_as_too_large_for_the_cell": ["−5"], "sites": 6, "levels": [{"charges": "0/−1", "above_valence_edge_in_hse06_ev": {"mean": 1.53, "standard_deviation": 0.12, "sites": 6}, "below_conduction_edge_in_hse06_ev": {"mean": 3.35, "standard_deviation": 0.13, "sites": 6}, "above_valence_edge_by_site_in_hse06_ev": [1.34, 1.61, 1.56, 1.63, 1.42, 1.63], "above_valence_edge_in_r2scan_ev": {"mean": 0.95, "standard_deviation": 0.1, "sites": 6}, "notes_on_hse06": ["At 2 of the 6 sites the spin changes on the atoms beside the Pt, and hardly on the Pt itself."]}, {"charges": "−1/−2", "above_valence_edge_in_hse06_ev": {"mean": 3.04, "standard_deviation": 0.31, "sites": 6}, "below_conduction_edge_in_hse06_ev": {"mean": 1.84, "standard_deviation": 0.36, "sites": 6}, "above_valence_edge_by_site_in_hse06_ev": [3.46, 3.04, 3.08, 2.73, 3.29, 2.66], "above_valence_edge_in_r2scan_ev": {"mean": 2.3, "standard_deviation": 0.28, "sites": 6}}, {"charges": "−2/−3", "above_valence_edge_in_hse06_ev": {"mean": 2.81, "standard_deviation": 0.41, "sites": 6}, "below_conduction_edge_in_hse06_ev": {"mean": 2.08, "standard_deviation": 0.39, "sites": 6}, "above_valence_edge_by_site_in_hse06_ev": [2.62, 2.54, 2.29, 2.82, 3.36, 3.21], "above_valence_edge_in_r2scan_ev": {"mean": 2.12, "standard_deviation": 0.39, "sites": 6}}, {"charges": "−3/−4", "above_valence_edge_in_hse06_ev": {"mean": 4.35, "standard_deviation": 0.46, "sites": 6}, "below_conduction_edge_in_hse06_ev": {"mean": 0.53, "standard_deviation": 0.5, "sites": 6}, "above_valence_edge_by_site_in_hse06_ev": [4.86, 4.53, 4.2, 3.92, 4.83, 3.78], "above_valence_edge_in_r2scan_ev": {"mean": 3.43, "standard_deviation": 0.43, "sites": 6}, "notes_on_hse06": ["At 1 of the 6 sites it lies above the conduction edge, so charge −4 is at best metastable."]}, {"charges": "−1/−3", "above_valence_edge_in_hse06_ev": {"mean": 2.93, "standard_deviation": 0.23, "sites": 6}, "below_conduction_edge_in_hse06_ev": {"mean": 1.96, "standard_deviation": 0.25, "sites": 6}, "above_valence_edge_by_site_in_hse06_ev": [3.04, 2.79, 2.68, 2.77, 3.32, 2.94], "above_valence_edge_in_r2scan_ev": {"mean": 2.21, "standard_deviation": 0.22, "sites": 6}}], "vertical_levels": [{"from_charge": "0", "to_charge": "−1", "above_valence_edge_in_hse06_ev": {"mean": 2.93, "standard_deviation": 0.37, "sites": 6}, "below_conduction_edge_in_hse06_ev": {"mean": 1.95, "standard_deviation": 0.33, "sites": 6}, "above_valence_edge_by_site_in_hse06_ev": [2.47, 2.56, 3.0, 3.34, 2.89, 3.32]}, {"from_charge": "−1", "to_charge": "0", "above_valence_edge_in_hse06_ev": {"mean": 0.53, "standard_deviation": 0.11, "sites": 6}, "below_conduction_edge_in_hse06_ev": {"mean": 4.35, "standard_deviation": 0.15, "sites": 6}, "above_valence_edge_by_site_in_hse06_ev": [0.5, 0.72, 0.55, 0.51, 0.53, 0.38]}, {"from_charge": "−1", "to_charge": "−2", "above_valence_edge_in_hse06_ev": {"mean": 4.85, "standard_deviation": 0.25, "sites": 6}, "below_conduction_edge_in_hse06_ev": {"mean": 0.04, "standard_deviation": 0.24, "sites": 6}, "above_valence_edge_by_site_in_hse06_ev": [5.04, 4.85, 4.95, 5.07, 4.77, 4.4], "notes_on_hse06": ["At 4 of the 6 sites it lies within the conduction band."]}, {"from_charge": "−2", "to_charge": "−1", "above_valence_edge_in_hse06_ev": {"mean": 1.04, "standard_deviation": 0.35, "sites": 6}, "below_conduction_edge_in_hse06_ev": {"mean": 3.84, "standard_deviation": 0.35, "sites": 6}, "above_valence_edge_by_site_in_hse06_ev": [1.08, 0.96, 0.56, 0.9, 1.63, 1.12]}, {"from_charge": "−2", "to_charge": "−3", "above_valence_edge_in_hse06_ev": {"mean": 4.08, "standard_deviation": 0.52, "sites": 6}, "below_conduction_edge_in_hse06_ev": {"mean": 0.8, "standard_deviation": 0.47, "sites": 6}, "above_valence_edge_by_site_in_hse06_ev": [3.65, 3.92, 3.38, 4.4, 4.75, 4.4]}, {"from_charge": "−3", "to_charge": "−2", "above_valence_edge_in_hse06_ev": {"mean": 1.72, "standard_deviation": 0.41, "sites": 6}, "below_conduction_edge_in_hse06_ev": {"mean": 3.16, "standard_deviation": 0.4, "sites": 6}, "above_valence_edge_by_site_in_hse06_ev": [1.67, 1.39, 1.28, 1.64, 2.4, 1.96]}, {"from_charge": "−4", "to_charge": "−3", "above_valence_edge_in_hse06_ev": {"mean": 2.36, "standard_deviation": 0.27, "sites": 6}, "below_conduction_edge_in_hse06_ev": {"mean": 2.53, "standard_deviation": 0.29, "sites": 6}, "above_valence_edge_by_site_in_hse06_ev": [2.51, 2.7, 2.06, 2.26, 2.06, 2.55]}], "u_by_charge_in_hse06_ev": {"−1": {"mean": 1.73, "standard_deviation": 0.32, "sites": 4}, "−2": {"mean": -0.24, "standard_deviation": 0.56, "sites": 6}, "−3": {"mean": 1.55, "standard_deviation": 0.63, "sites": 6}}, "states_in_hse06": [{"charge": "0", "sites_by_where_its_carriers_lie": {"on or beside the defect": 6}, "sites_where_it_is_the_lowest_of_the_charges_tried_somewhere_in_the_gap": 6, "sites_by_unpaired_electrons": {"1": 6}, "sites_by_element_with_most_spin": {"O": 6}, "spin_on_the_added_Pt_where_the_state_has_unpaired_electrons": {"mean": 0.2, "standard_deviation": 0.09, "sites": 6}, "bonds_of_the_added_Pt": {"O": {"mean_number": 6.0, "mean_length_angstrom": 1.98}}, "formation_energy_in_r2scan_ev": {"mean": 10.72, "standard_deviation": 0.35, "sites": 6}}, {"charge": "−1", "sites_by_where_its_carriers_lie": {"on or beside the defect": 6}, "sites_where_it_is_the_lowest_of_the_charges_tried_somewhere_in_the_gap": 6, "sites_by_unpaired_electrons": {"0": 6}, "bonds_of_the_added_Pt": {"O": {"mean_number": 6.0, "mean_length_angstrom": 2.0}}, "formation_energy_in_r2scan_ev": {"mean": 11.67, "standard_deviation": 0.4, "sites": 6}}, {"charge": "−2", "sites_by_where_its_carriers_lie": {"on or beside the defect": 6}, "sites_where_it_is_the_lowest_of_the_charges_tried_somewhere_in_the_gap": 3, "sites_by_unpaired_electrons": {"1": 6}, "sites_by_element_with_most_spin": {"Pt": 6}, "spin_on_the_added_Pt_where_the_state_has_unpaired_electrons": {"mean": 0.64, "standard_deviation": 0.05, "sites": 6}, "bonds_of_the_added_Pt": {"O": {"mean_number": 4.7, "mean_length_angstrom": 2.0}}, "formation_energy_in_r2scan_ev": {"mean": 13.97, "standard_deviation": 0.3, "sites": 6}}, {"charge": "−3", "sites_by_where_its_carriers_lie": {"on or beside the defect": 6}, "sites_where_it_is_the_lowest_of_the_charges_tried_somewhere_in_the_gap": 6, "sites_by_unpaired_electrons": {"0": 6}, "bonds_of_the_added_Pt": {"O": {"mean_number": 4.0, "mean_length_angstrom": 2.0}}, "formation_energy_in_r2scan_ev": {"mean": 16.09, "standard_deviation": 0.43, "sites": 6}}, {"charge": "−4", "sites_by_where_its_carriers_lie": {"on or beside the defect": 6}, "sites_where_it_is_the_lowest_of_the_charges_tried_somewhere_in_the_gap": 5, "sites_by_unpaired_electrons": {"1": 6}, "sites_by_element_with_most_spin": {"Pt": 6}, "spin_on_the_added_Pt_where_the_state_has_unpaired_electrons": {"mean": 0.7, "standard_deviation": 0.05, "sites": 6}, "bonds_of_the_added_Pt": {"O": {"mean_number": 3.2, "mean_length_angstrom": 2.11}, "Ta": {"mean_number": 0.3, "mean_length_angstrom": 2.58}}, "formation_energy_in_r2scan_ev": {"mean": 19.52, "standard_deviation": 0.57, "sites": 6}}], "film": {"cells": 6, "atoms_in_a_cell": {"O": 75, "Ta": 30}, "atoms_of_all_its_cells_by_number_of_bonds_in_r2scan": {"O": {"2": 305, "3": 144, "4": 1}, "Ta": {"4": 2, "5": 50, "6": 109, "7": 18, "8": 1}}, "density_in_r2scan_rvv10_g_per_cm3": 7.66, "static_dielectric_constant_in_r2scan": 22.49, "electronic_dielectric_constant_in_r2scan": 4.44, "gap_in_hse06_ev": 4.88, "gap_in_r2scan_ev": 3.78, "cells_found_to_trap_one_hole_stably_with_nothing_added_in_hse06": "6 of 6", "level_of_that_hole_above_valence_edge_in_hse06_ev": {"mean": 1.01, "standard_deviation": 0.08, "sites": 6}, "cells_found_to_trap_one_electron_stably_with_nothing_added_in_hse06": "6 of 6", "level_of_that_electron_above_valence_edge_in_hse06_ev": {"mean": 4.6, "standard_deviation": 0.14, "sites": 6}}, "run_times": ["a batch of r²SCAN relaxations in our DFT code, 143 runs (105 atoms): 13 to 657 s each on 16 vCPUs (AMD EPYC, Intel Xeon).", "a batch of HSE06 relaxations in our DFT code, 42 runs (105 atoms): 44 to 2,346 s each on 16 vCPUs (AMD EPYC).", "a batch of HSE06 single points in our DFT code, 6 runs (105 atoms): 461 to 589 s each on 16 vCPUs (AMD EPYC)."]}